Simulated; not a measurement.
{"formula": "K7SrBi2B15O30", "space_group": "R32", "property": "refractive index and optical absorption", "method": {"name": "r²SCAN by independent particles, moved to HSE06's gap, without excitons, local fields, phonons or spin–orbit coupling", "program": "dft", "known_error": "In our tests on 54 crystals with direct gaps over 1.2 eV, it missed the refractive index measured below the gap by 3% on average, while Abbe numbers were about a quarter too high, and absorption near the edge was often only half the measured."}, "notes": ["If p, d or f levels of Bi form a band edge, spin–orbit coupling mixes them, which can brighten a weak or forbidden transition, though not one that parity forbids.", "The onsets share the error of HSE06's gap. In our tests on 56 compounds of Tl, Pb or Bi, HSE06 without spin–orbit coupling missed the measured gap by 0.5 eV on average, and was usually too wide.", "The remaining notes are on the crystal's structure and ground state.", "With spin–orbit coupling a gap in r²SCAN is usually too narrow, so it needn't be nearer the real one than the gap without."], "caution": "Some of these results are doubtful; see the notes after them.", "values": {"refractive_index_at_long_wavelengths": 1.59, "electronic_permittivity": 2.54, "refractive_index_at_589_nm": 1.61, "refractive_index_at_589_nm_by_polarisation": {"across c": 1.61, "along c": 1.62}, "birefringence_at_long_wavelengths": 0.004, "birefringence_at_589_nm": 0.004, "abbe_number": 46, "onset_of_direct_absorption_at_1_per_μm_eV": 5.36, "onset_above_band_gap_eV": 0.58, "onset_of_direct_absorption_at_10_per_μm_eV": 5.43, "direct_absorption_at_589_nm_per_μm": 0, "efficiency_of_an_ideal_solar_cell_0.5_μm_thick_by_direct_absorption_percent": 0.0}, "structure": {"cell": {"a": 13.381, "c": 15.277}, "sites": [["K", "3a", 0, 0, 0], ["K", "9d", 0.5103, 0, 0], ["K", "9e", 0.5272, 0, 0.5], ["Sr", "3b", 0, 0, 0.5], ["Bi", "6c", 0, 0, 0.2659], ["B", "9d", 0.2496, 0, 0], ["B", "18f", 0.0831, 0.5229, 0.2828], ["B", "18f", 0.0966, 0.5332, 0.8008], ["O", "18f", 0.0104, 0.1897, 0.0776], ["O", "18f", 0.0199, 0.5202, 0.2092], ["O", "18f", 0.0316, 0.4359, 0.344], ["O", "18f", 0.0553, 0.9129, 0.6243], ["O", "18f", 0.0575, 0.8797, 0.1973]], "relaxed_in": "r²SCAN", "starting_structure": "a measured one from the Crystallography Open Database"}, "ground_state": {"method": "r²SCAN", "program": "dft", "energy_above_hull_meV_per_atom": 11, "magnetic_order": "none"}, "notes_on_the_results": {"notes": ["Every transition is moved up by 0.92 eV, which makes the least direct gap 5.28 eV, as in HSE06. The band gap in HSE06 is 4.79 eV, and without phonons nothing is absorbed between the two.", "The transition across r²SCAN's least direct gap, at Γ, is weak: its Kane energy 2|p|²/m is 0.02 eV, as a mean over polarisations (0.00 across c and 0.07 along c). The first transition at that point whose mean Kane energy is 1 eV or more lies 1.31 eV higher.", "The polarisations' onsets lie close together: their spread, from where one reaches 1 per μm to where all do, is 0.02 eV.", "Up to 12 eV, the mean ε₂, smoothed by 0.1 eV, has 5 peaks, of which the lowest in energy and the most prominent are 0.63 at 5.5 eV, 1.5 at 6.4 eV, 2.3 at 7.8 eV and 2.4 at 10.5 eV.", "Spin–orbit coupling, which is left out, narrows the least direct gap by 0.81 eV, and may move the onsets by as much.", "The remaining notes are on the crystal's structure and ground state.", "The ground state's band edges weren't searched for again with spin–orbit coupling, so its gap with that may be too wide.", "Without spin–orbit coupling, a wide gap in r²SCAN of an oxide of Bi is typically within about 10% of the measured edge of absorption."]}, "run_times": {"this_property": ["HSE06 single point (55 atoms, 2×2×2 k-mesh): 25 s on 16 vCPUs (AMD EPYC).", "r²SCAN single point with independent-particle optics (55 atoms, 3×3×3 k-mesh, 336 bands, k·p interpolation between the k-points): 58 s on 16 vCPUs (AMD EPYC).", "r²SCAN single point with independent-particle optics (55 atoms, 3×3×3 k-mesh, 1 k-point for the optics, 100 empty bands): 39 s on 16 vCPUs (AMD EPYC).", "Together these used 33 vCPU-minutes."]}}